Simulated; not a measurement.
{"formula": "GdTcRhSi2", "space_group": "I-4m2", "property": "plasma frequency and Fermi velocity", "method": {"name": "r²SCAN", "program": "The DFT code and BoltzTraP2 26.3.1", "known_error": "In our tests on 28 metals, its plasma frequencies missed the measured ones by 13% in the median and were mostly too high, most of all in the magnets Fe and FeSn, at 1.7 and 2.6 times the measured."}, "notes": ["BoltzTraP2 interpolated the bands from 264 irreducible k-points. The sums over the Fermi surface are at 300 K, without spin–orbit coupling. The plasma frequency is Drude's, unscreened. All electrons are taken to have one mean free path λ, which isn't calculated. Correlations that make electrons heavier are left out.", "These are the figures of the magnetic order that is given, and can change much with that order.", "The remaining notes are on the crystal's structure and ground state.", "r²SCAN can choose the wrong magnetic order in a metal."], "structure": {"cell": {"a": 4.193, "c": 9.651}, "sites": [["Gd", "2a", 0, 0, 0], ["Tc", "2c", 0, 0.5, 0.25], ["Rh", "2d", 0, 0.5, 0.75], ["Si", "4e", 0, 0, 0.3682]], "relaxed_in": "r²SCAN", "starting_structure": "a calculated one from the Open Quantum Materials Database"}, "values": {"plasma_frequency_eV": 4.0, "rms_fermi_velocity_1e5_m_per_s": 4.45, "resistivity_times_mean_free_path_1e-16_ohm_m2": 15.1, "lowest_plasma_frequency_eV": 3.72, "highest_plasma_frequency_eV": 4.5, "resistivity_times_mean_free_path_along_best_axis_1e-16_ohm_m2": 12.5, "resistivity_times_mean_free_path_along_worst_axis_1e-16_ohm_m2": 16.8, "spin_polarisation_of_current_percent": 40}, "ground_state": {"method": "r²SCAN", "program": "dft", "energy_above_hull_meV_per_atom": 0, "magnetic_order": "ferromagnetic"}, "notes_on_the_results": {"notes": ["The plasma frequency is 3.72 eV in the ab plane and 4.50 along c, with a root mean square of 4.00.", "The resistivity times λ is 16.8 × 10⁻¹⁶ Ω m² in the ab plane and 12.5 along c, with a harmonic mean of 15.1.", "The mean plasma frequency is 3.34 eV for the majority spin and 2.20 eV for the minority spin, which add in squares. In these sums the two spins have 0.21 and 0.31 states per eV and atom, with root-mean-square velocities of 5.80 and 3.18 × 10⁵ m/s. With one relaxation time, the current's spin polarisation is 40%, in favour of the majority spin."]}, "run_times": {"this_property": ["r²SCAN single point with band energies (5 atoms, 1,152 k-points, bands at 89 k-points, spin-polarised): 36 s on 4 vCPUs (Intel Xeon).", "r²SCAN single point with band energies, 2 runs (5 atoms, 1,152 k-points, spin-polarised): 21 s (bands at 264 k-points) and 33 s (bands at 320 k-points) on 16 vCPUs (Intel Xeon).", "BoltzTraP2, band interpolation and Boltzmann transport, 2 runs (5 atoms, 10 bands): 7 s (89 irreducible k-points) and 8 s (264 irreducible k-points) on 4 vCPUs (AMD EPYC).", "Together these used 18 vCPU-minutes."]}}